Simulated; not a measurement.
{"formula": "CuBSe2", "space_group": "Pna2_1", "property": "lattice thermal conductivity", "of": {"temperature_K": 600}, "method": {"name": "the phonons' Boltzmann equation with three-phonon, four-phonon and isotope scattering, and wave-like tunnelling between branches, on forces from r²SCAN", "program": "The DFT code, phono3py 4.13 and FourPhonon 1.3, with our own scripts for the force constants", "known_error": "In our test of r²SCAN near 300 K on 44 crystals that are bonded in three dimensions, it lay typically 13% above single crystals' measured values and 50% above polycrystals', and one in ten was off by a factor of 2."}, "notes": ["The crystal is taken as perfectly ordered, and any mixing of its elements on one kind of site, as in a solid solution, would usually lower the conductivity, and greatly if their masses differ widely.", "The conductivity is a mean over directions, for the perfect lattice as it is at 0 K, whether or not that survives to this temperature.", "The force constants were fitted to the forces in 86 randomly displaced supercells, with Born charges found by perturbation theory with r²SCAN.", "The strongest bonds set the cubic forces' share, which says little of a loosely held atom.", "The carriers' medians are weighted by the heat that each mode carries, and that of the free path needn't be the product of the other two. These medians follow whichever modes still carry the heat, so more scattering can raise them.", "Branches are counted from the lowest at each wavevector.", "The phonons' mesh has 441 wavevectors, and a listed mode's share of the heat is that of all its equivalent wavevectors together. The modes nearest Γ also stand for the longer waves that the mesh misses, so their shares, and those of the lowest frequencies, depend on the mesh.", "Tunnelling between branches is in the conductivity, and is left out of the shares of the heat and of the medians.", "An element's sites are numbered in the order in which the structure lists them.", "Wavevectors q are in the reciprocal axes of the conventional cell.", "The remaining notes are on the crystal's structure and ground state.", "r²SCAN puts Cu's and Ag's filled d levels too high, so such a compound's gap is typically 0.6 to 1.1 eV too narrow, and can close."], "values": {"conductivity_W_per_m_K": 3.3, "conductivity_by_axis_W_per_m_K": {"a": 3.1, "b": 3.0, "c": 3.7}, "isotopically_pure_conductivity_W_per_m_K": 3.3, "conductivity_in_100_nm_grains_W_per_m_K": 1.9, "conductivity_by_axis_within_one_100_nm_grain_W_per_m_K": {"a": 1.9, "b": 1.8, "c": 2.1}, "frequency_below_which_heat_is_carried_in_100_nm_grains_cm-1": {"50%": 52, "90%": 163}, "percent_of_heat_by_the_lowest_three_branches_in_100_nm_grains": 78, "lattice_thermal_diffusivity_mm2_per_s": 1.4, "isochoric_heat_capacity_MJ_per_m3_K": 2.34, "heat_carriers": {"median_free_path_nm": 69, "median_speed_km_per_s": 2.8, "median_lifetime_ps": 20, "percent_of_heat_capacity_that_carries_half_the_heat": 0.31}, "frequency_below_which_heat_is_carried_cm-1": {"50%": 41, "90%": 91}, "percent_of_heat_by_frequency_cm-1": {"0 to 20": 14, "20 to 40": 33, "40 to 60": 31, "60 to 80": 10, "80 to 100": 2, "100 to 120": 1, "120 to 140": 0, "140 to 160": 2, "160 to 180": 2, "over 180": 4}, "percent_of_heat_by_branch": {"1": 35, "2": 32, "3": 21, "4": 1, "5": 1, "6": 1, "7 to 48": 10}, "modes_that_carry_the_most_heat": [{"branch": 1, "at": "q = (0, 0, 1/9)", "equivalent_wavevectors": 2, "frequency_cm-1": 17, "speed_km_per_s": 2.7, "lifetime_ps": 150, "percent_of_heat": 4.3}, {"branch": 2, "at": "q = (0, 0, 1/9)", "equivalent_wavevectors": 2, "frequency_cm-1": 18, "speed_km_per_s": 2.9, "lifetime_ps": 130, "percent_of_heat": 3.9}, {"branch": 1, "at": "q = (0, 1/7, 0)", "equivalent_wavevectors": 2, "frequency_cm-1": 19, "speed_km_per_s": 2.9, "lifetime_ps": 110, "percent_of_heat": 3.8}, {"branch": 3, "at": "q = (1/7, 0, 1/9)", "equivalent_wavevectors": 4, "frequency_cm-1": 52, "speed_km_per_s": 4.9, "lifetime_ps": 19, "percent_of_heat": 3.6}, {"branch": 1, "at": "q = (1/7, 0, 0)", "equivalent_wavevectors": 2, "frequency_cm-1": 22, "speed_km_per_s": 2.8, "lifetime_ps": 91, "percent_of_heat": 3.6}, {"branch": 3, "at": "q = (0, 0, 1/9)", "equivalent_wavevectors": 2, "frequency_cm-1": 37, "speed_km_per_s": 5.8, "lifetime_ps": 29, "percent_of_heat": 3.6}, {"branch": 3, "at": "q = (1/7, 0, 0)", "equivalent_wavevectors": 2, "frequency_cm-1": 42, "speed_km_per_s": 5.1, "lifetime_ps": 25, "percent_of_heat": 3.2}, {"branch": 2, "at": "q = (1/7, 1/7, 1/9)", "equivalent_wavevectors": 8, "frequency_cm-1": 38, "speed_km_per_s": 3.1, "lifetime_ps": 22, "percent_of_heat": 2.9}], "heat_capacity_weighted_anharmonic_linewidth_percent_of_frequency": 3.1, "cubic_forces_at_classical_thermal_displacements_percent_of_harmonic": 23, "four_phonon_percent_of_heat_carrying_phonons_scattering": 11, "tunnelling_percent_of_conductivity": 8}, "structure": {"cell": {"a": 6.137, "b": 7.381, "c": 5.986}, "sites": [["Cu", "4a", 0.0876, 0.1257, 0], ["B", "4a", 0.0647, 0.6266, 0.0084], ["Se", "4a", 0.0577, 0.6044, 0.6558], ["Se", "4a", 0.1072, 0.144, 0.607]], "relaxed_in": "r²SCAN", "starting_structure": "a calculated one from the Alexandria database"}, "ground_state": {"method": "r²SCAN", "program": "dft", "energy_above_hull_meV_per_atom": 44, "magnetic_order": "none"}, "notes_on_the_results": {"notes": ["The conductivity would be 12% higher without four-phonon scattering, and 1% lower in the relaxation-time approximation.", "Our own correction for the longest sound waves, which phono3py's mesh samples poorly, gives 19% of the conductivity.", "The grains' walls are taken to scatter every phonon. The conductivity in grains includes 0.26 W/(m K) of tunnelling, which was calculated again with the walls' scattering added to the modes' widths. The values by axis within one grain include tunnelling.", "Tunnelling isn't calculated again for the mean values without four-phonon scattering and with one isotope of each element, but is held at 0.26 W/(m K).", "By the fitted force constants, the lowest optical mode at Γ is 73 cm⁻¹, with 58% of its kinetic energy on Cu and 41% on Se (29% on Se2 and 12% on Se1); and the lowest mode of the waves that double the cell, at q = (0, 1/2, 0), is 61 cm⁻¹, with 54% of its kinetic energy on Se (32% on Se2 and 22% on Se1) and 43% on Cu. A mode can be low because its atoms are heavy, so these shares needn't show which atom is held most loosely.", "A separate calculation of its harmonic spectrum, by frozen waves, found no imaginary mode at its own wavevectors."]}, "run_times": {"this_property": ["Drawing of randomly displaced supercells: 2 s on 4 vCPUs (AMD EPYC).", "r²SCAN single point, 90 runs: from 10 s (48 atoms, 2×2×2 k-mesh) to 43 s (80 atoms, 2×2×2 k-mesh) on 16 vCPUs (AMD EPYC), summing to 34 min.", "r²SCAN DFPT permittivity and Born charges with their ground state (16 atoms, 72 k-points, further k-points of its own for the field's response): 61 s on 16 vCPUs (AMD EPYC).", "phono3py and FourPhonon, phonon Boltzmann transport with three-phonon scattering and randomly sampled four-phonon processes, after a fit of force constants to given forces (16 atoms, 441 three-phonon q-points): 2.7 min on 16 vCPUs (AMD EPYC).", "Together these used 9.9 vCPU-hours."]}}